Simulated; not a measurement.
{"formula": "Ba2DyCu3O7", "space_group": "Pmmm", "property": "magnetic moments under pressure", "method": {"name": "r²SCAN, from cells of slightly less and more volume with the shape and atoms relaxed, at 0 K", "program": "our DFT code", "known_error": "In our tests of r²SCAN on three strongly magnetic metals, the net moment's fall with pressure was within 12% of the measured one in two of them, but three times too small in YFe₂, and in 29 crystals whose d ln m/d ln V was 1 or more, another meta-GGA found no magnetic order in half, and typically differed by a factor of two in the rest; none of those tests used our PAW files with 4f in the core."}, "notes": ["The remaining notes are on the crystal's structure and ground state.", "Dy is calculated as trivalent, with its 4f electrons held in the core, so their moment and levels are left out. Its PAW file is pslibrary's, regenerated with an added f projector that was set by agreement with VASP.", "Without a U, r²SCAN can turn an insulating oxide or halide with moments into a metal.", "r²SCAN can give a metal moments that are too large, or that the real one lacks, and can choose the wrong order."], "values": {"log_moment_slope_with_log_volume": 0.66, "hydrostatic_bulk_modulus_GPa": 122}, "structure": {"cell": {"a": 3.818, "b": 3.866, "c": 11.631}, "sites": [["Ba", "2q", 0, 0, 0.3178], ["Dy", "1a", 0, 0, 0], ["Cu", "1h", 0.5, 0.5, 0.5], ["Cu", "2t", 0.5, 0.5, 0.1449], ["O", "1d", 0.5, 0, 0.5], ["O", "2r", 0, 0.5, 0.1218], ["O", "2s", 0.5, 0, 0.1221], ["O", "2t", 0.5, 0.5, 0.341]], "relaxed_in": "r²SCAN", "starting_structure": "a calculated one from the Materials Project"}, "ground_state": {"method": "r²SCAN", "program": "our DFT code", "energy_above_hull_meV_per_atom": 9, "magnetic_order_without_4f_moments": "antiferromagnetic"}, "notes_on_the_results": {"notes": ["With 2% less and more volume (steps of 0.02 in ln V), and the shape and atoms relaxed, in the same magnetic order, the pressure changes by +2.59 and −2.27 GPa, which is a bulk modulus of 122 GPa. Each 1% of volume changes a by 0.23%, b by 0.20% and c by 0.57%.", "The integral of the spin density's size, which is 0.09 μB per atom, changes by −1.38% when squeezed and by +1.26% when stretched, so d ln m/d ln V is 0.66."]}, "run_times": {"this_property": ["Our DFT code, r²SCAN relaxation in a fixed cell, 6 runs (26 atoms, 243 k-points, spin-polarised): from 84 s (3 steps) to 2.1 min (4 steps) on 16 vCPUs (AMD EPYC), summing to 9.6 min."]}}